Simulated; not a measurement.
{"formula": "YAcO2Se", "space_group": "P4mm", "property": "electric field gradients and quadrupole couplings", "method": {"name": "r²SCAN", "program": "dft", "known_error": "In our tests on 74 crystals, 83 quadrupole couplings of various elements lay typically 10% from the measured ones, and within 25% four times in five, though small ones can be far off."}, "notes": ["The gradients are for atoms at rest. Vzz is the tensor's principal value of largest size. A coupling is the size of eQVzz/h, for the isotope's tabulated quadrupole moment Q (Stone, IAEA, INDC(NDS)-0833, 2021).", "We haven't compared a gradient at Ac with measurement, so the known error doesn't cover it.", "The values leave out spin–orbit coupling.", "The remaining notes are on the crystal's structure and ground state.", "The gap in r²SCAN is typically 20 to 30% too narrow, by our tests.", "With spin–orbit coupling a gap in r²SCAN is usually too narrow, so it needn't be nearer the real one than the gap without."], "caution": "Some of these results are doubtful; see the notes after them.", "structure": {"cell": {"a": 4.192, "c": 6.45}, "sites": [["Y", "1a", 0, 0, 0], ["Ac", "1b", 0.5, 0.5, 0.3406], ["O", "2c", 0.5, 0, 0.1194], ["Se", "1a", 0, 0, 0.5661]], "relaxed_in": "r²SCAN", "starting_structure": "a calculated one from the Alexandria database"}, "values": {"sites": {"Y": {"Vzz_1e21_V_per_m2": 8.8, "asymmetry": 0.0}, "Ac": {"Vzz_1e21_V_per_m2": 18.4, "asymmetry": 0.0}, "O": {"Vzz_1e21_V_per_m2": 0.59, "asymmetry": 0.83, "Vzz_axis": "along c", "isotope": "17O", "quadrupole_coupling_size_MHz": 0.365, "highest_NQR_line_MHz": 0.099}, "Se": {"Vzz_1e21_V_per_m2": 2.09, "asymmetry": 0.0}}}, "ground_state": {"method": "r²SCAN", "program": "dft", "energy_above_hull_meV_per_atom": 18, "magnetic_order": "none"}, "notes_on_the_results": {"notes": ["By Löwdin's projections, O's p orbital along the axis of Vzz holds 1.66 electrons, and the two across it 1.64 each on average. These counts move charge from anions to cations, so they compare only between sites with like neighbours, and to about 0.03 electron. In our tests an imbalance of under 0.2 electron followed the gradient poorly.", "Where the asymmetry is near 1, Vzz's sign and axis say little."]}, "run_times": {"this_property": ["r²SCAN single point with electric field gradients (5 atoms, 384 k-points): 20 s on 4 vCPUs (Intel Xeon).", "r²SCAN single point (5 atoms, 384 k-points): 23 s on 4 vCPUs (Intel Xeon).", "Together these used 2.9 vCPU-minutes."]}}